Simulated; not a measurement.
{"formula": "Y2Au4Zn3", "space_group": "Cmce", "property": "electric field gradients and quadrupole couplings", "method": {"name": "r²SCAN", "program": "dft", "known_error": "These runs use's own PAW data, which differ from the ground state's."}, "notes": ["The gradients are for atoms at rest. Vzz is the tensor's principal value of largest size. A coupling is the size of eQVzz/h, for the isotope's tabulated quadrupole moment Q (Stone, IAEA, INDC(NDS)-0833, 2021). A site's number counts its element's sites in the structure's order.", "Spin–orbit coupling is left out, which can move the gradients at and beside Au. In our tests it moved some heavy elements' by next to nothing, and Bi's in Bi₂Se₃ by over half."], "caution": "Some of these results are doubtful; see the notes after them.", "values": {"sites": {"Y": {"Vzz_1e21_V_per_m2": 2.23, "asymmetry": 0.05}, "Au1": {"Vzz_1e21_V_per_m2": 12.8, "asymmetry": 0.69, "Vzz_axis": "along b (towards a neighbouring Zn)", "isotope": "197Au", "quadrupole_coupling_size_MHz": 169, "highest_NQR_line_MHz": 91.0}, "Au2": {"Vzz_1e21_V_per_m2": -16.4, "asymmetry": 0.28, "Vzz_axis": "at 57° to its shortest bond (to Zn)", "isotope": "197Au", "quadrupole_coupling_size_MHz": 217, "highest_NQR_line_MHz": 110}, "Zn1": {"Vzz_1e21_V_per_m2": 4.0, "asymmetry": 0.27, "isotope": "67Zn", "quadrupole_coupling_size_MHz": 11.8, "highest_NQR_line_MHz": 3.49}, "Zn2": {"Vzz_1e21_V_per_m2": -2.97, "asymmetry": 0.81, "isotope": "67Zn", "quadrupole_coupling_size_MHz": 8.75, "highest_NQR_line_MHz": 2.39}}}, "structure": {"cell": {"a": 5.614, "b": 15.261, "c": 7.986}, "sites": [["Y", "8f", 0, 0.1131, 0.4129], ["Au", "8e", 0.25, 0.4489, 0.25], ["Au", "8f", 0, 0.1846, 0.0301], ["Zn", "4a", 0, 0, 0], ["Zn", "8e", 0.25, 0.2762, 0.25]], "relaxed_in": "r²SCAN", "starting_structure": "a calculated one from the Alexandria database"}, "ground_state": {"method": "r²SCAN", "program": "dft", "energy_above_hull_meV_per_atom": 34, "magnetic_order": "none"}, "notes_on_the_results": {"notes": ["By Löwdin's projections in the DFT code, Au1's d orbitals hold 9.69 electrons, and dxy + dx²−y² − (dxz + dyz)/2 − dz² is −0.01, with z along the axis of Vzz; Au2's d orbitals hold 9.68 electrons, and dxy + dx²−y² − (dxz + dyz)/2 − dz² is +0.01, with z along the axis of Vzz. These counts move charge from anions to cations, so they compare only between sites with like neighbours, and to about 0.03 electron. A positive imbalance makes Vzz more positive, but uneven p orbitals, which aren't counted, often outweigh it.", "The gradient at Au1 and Au2 is less sure than the known error says. Those of linear gold(I) were 11 to 38% too small, and those of square-planar gold(III) up to 1.9 mm/s off, most of all where the measured one is near zero.", "At Y, Zn1 and Zn2, a coarser mesh of k-points may change the gradient by up to a quarter, or by 0.04 × 10²¹ V/m² where it is small.", "Where the asymmetry is near 1, Vzz's sign and axis say little."]}, "run_times": {"this_property": ["r²SCAN single point with electric field gradients (18 atoms, 600 k-points): 92 s on 4 vCPUs (Intel Xeon).", "r²SCAN single point with electric field gradients on a coarser k-mesh as a check (18 atoms, 300 k-points): 59 s on 4 vCPUs (Intel Xeon).", "r²SCAN single point (18 atoms, 300 k-points): 63 s on 16 vCPUs (Intel Xeon).", "Together these used 27 vCPU-minutes."]}}